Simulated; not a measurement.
{"formula": "KFeInH6", "space_group": "P312", "property": "band gap", "method": {"name": "HSE06, without phonons or spin–orbit coupling, but for the values that name the coupling", "program": "dft", "known_error": "In our tests on eight compounds of Cr, Fe, Co or Ni without moments, HSE06's gap was always wider than the measured one, by 0.5 to 2.3 eV, about as much as it lay above plain r²SCAN's."}, "notes": ["If this gap lies between the filled and the empty d levels of Fe, HSE06 may overstate it, since in pyrite it sets such levels over 1 eV farther apart than GW does (Zhang and Jiang, 2021, Front. Chem. 9, 747972).", "HSE06's band edges were sought on its k-mesh, at points where the ground state's bands lie at or near their edges, and where its own levels pointed to a narrower gap. So a place that symmetry doesn't fix is usually taken from those bands, and is only rough.", "Coordinates of k are in the reciprocal axes of the conventional cell.", "The remaining notes are on the crystal's structure and ground state.", "r²SCAN puts the magnetic metals Cr, Fe and Co too low in energy beside many of their compounds, so this crystal's energy above the hull may be too high."], "structure": {"cell": {"a": 4.558, "c": 5.898}, "sites": [["K", "1a", 0, 0, 0], ["Fe", "1d", "1/3", "2/3", 0.5], ["In", "1f", "2/3", "1/3", 0.5], ["H", "6l", 0.0866, 0.3883, 0.3292]], "relaxed_in": "r²SCAN", "starting_structure": "a guess, made by putting other elements into a known structure and scaling its cell"}, "values": {"band_gap_eV": 3.22, "gap_type": "direct", "valence_top_at": "near k = (0.33, 0.33, 0.45)", "conduction_bottom_at": "near k = (0.33, 0.33, 0.45)", "least_direct_gap_eV": 3.22, "band_gap_with_spin_orbit_eV": 3.18}, "ground_state": {"method": "r²SCAN", "program": "dft", "energy_above_hull_meV_per_atom": 30, "band_gap_eV": 1.68, "magnetic_order": "none"}, "notes_on_the_results": {"notes": ["The valence bands are as high at a point near k = (0.67, −0.33, 0.33), to within 0.01 eV.", "The gap with spin–orbit coupling is HSE06's, less the 0.04 eV that the coupling takes from the gap in r²SCAN on this structure."]}, "run_times": {"this_property": ["HSE06 single point with band energies (9 atoms, 81 k-points, bands at 5 k-points): 16 s on 16 vCPUs (Intel Xeon).", "r²SCAN+SOC single point with band energies (9 atoms, 81 k-points, with a search for the band edges over many further k-points): 15 s on 16 vCPUs (Intel Xeon).", "Together these used 8.3 vCPU-minutes.", "Of these, the runs added for a study of the band edges with spin–orbit coupling (methods run: r²SCAN+SOC) used 4.0 vCPU-minutes.", "A calculation may also rest on runs that weren't added for it."]}}